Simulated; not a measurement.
{"formula": "CrMoO4F", "space_group": "P4/nmm", "property": "surface energy and band edges", "of": {"face": "(1 0 0)", "termination": "O, with CrMoO2F at 1.47 Å beneath it as cut"}, "method": {"name": "r²SCAN+U (U = 1 eV on Cr and 2.7 eV on Mo) on a slab, with HSE06 for the band edges that are marked so", "program": "dft", "known_error": "Magnets with a gap are untested, and on ten faces of other crystals ionisation energies were on average 0.8 eV too low in r²SCAN and 0.4 eV off in HSE06, and up to 1.7 and 1.1 too low. No slab in those tests had a U."}, "notes": ["The slab was started in the crystal's magnetic order, and no other was tried at the face.", "The band edges are the crystal's own, and leave out the face's states in the gap.", "The moments are sizes, for each element's outermost atoms, however deep those lie. Each is within a sphere whose radius is about 0.4 of its atom's shortest bond, so a change in that bond at the face changes the value by that alone.", "The cut breaks 7.4 Cr–O (1.95 Å) bonds per nm², for the two new faces together.", "With a U, the d or f electrons at a face may have several states, and no other was sought.", "The slab is bare and stoichiometric. A learned potential (PET-OMat) chose its cut and starting positions, from which r²SCAN+U relaxed it, with its middle held. A reconstruction may have been missed.", "The remaining notes are on the crystal's structure and ground state.", "In our tests on oxides, the gap in r²SCAN with a U missed measured ones by 0.5 eV on average, and was about as often too wide as too narrow.", "r²SCAN+U can choose the wrong magnetic order, or give one to a crystal that really has none."], "caution": "Some of these results are doubtful; see the notes after them.", "structure": {"origin_choice": 2, "cell": {"a": 6.824, "c": 3.941}, "sites": [["Cr", "2c", 0.25, 0.25, 0.252], ["Mo", "2a", 0.75, 0.25, 0], ["O", "8i", 0.25, 0.5352, 0.2492], ["F", "2c", 0.25, 0.25, 0.7513]], "relaxed_in": "r²SCAN+U (U = 1 eV on Cr and 2.7 eV on Mo)", "starting_structure": "a calculated one from the Open Quantum Materials Database", "slab": {"atoms": 84, "thickness_A": 20.5, "surface_cell": {"a": 7.88, "b": 7.88, "gamma": 120.0}}}, "values": {"surface_energy_J_per_m2": 0.77, "ionisation_energy_eV": 7.57, "electron_affinity_eV": 5.01, "ionisation_energy_hse06_eV": 8.51, "electron_affinity_hse06_eV": 4.64, "gap_at_face_eV": 2.03, "filled_surface_states_above_valence_top_eV": 0.3, "empty_surface_states_below_conduction_bottom_eV": 0.23, "tensile_surface_stress_averaged_over_directions_N_per_m": 0.4, "outer_atoms_move_out_from_slab_middle_A": {"O": -0.06}, "moment_within_spheres_of_topmost_atoms_μB": {"Cr": 2.29}, "their_moment_within_spheres_in_the_crystal_μB": {"Cr": 2.38}}, "ground_state": {"method": "r²SCAN+U", "program": "dft", "energy_above_hull_meV_per_atom": 21, "magnetic_order": "antiferromagnetic"}, "notes_on_the_results": {"notes": ["The surface stress isn't converged with thickness: a thinner slab gives 1.4 N/m."]}, "run_times": {"this_property": ["The learned potential PET-OMat, first guess at the structure, which DFT may not use (28 atoms): 11 s on 4 vCPUs (Intel Xeon).", "The learned potential PET-OMat, screening and relaxations of candidate slabs, 5 runs: from 13 s (at most 96 atoms) to 27 min (at most 200 atoms, 8 faces) on 16 vCPUs (AMD EPYC), summing to 43 min.", "r²SCAN+U relaxation in a fixed cell, 8 runs (spin-polarised, cell with vacuum): from 58 s (84 atoms, 4 k-points, 5 steps) to 7.3 min (168 atoms, 6 k-points, 7 steps) on 16 vCPUs, summing to 30 min.", "r²SCAN+U single point, 14 runs (spin-polarised): from 16 s (28 atoms, 48 k-points) to 3.2 min (168 atoms, 6 k-points, cell with vacuum) on 16 vCPUs (AMD EPYC), summing to 17 min.", "r²SCAN+U single point (28 atoms, 36 k-points, spin-polarised): 27 s on 4 vCPUs (AMD EPYC).", "r²SCAN+U single point with band energies, 4 runs (spin-polarised, cell with vacuum): from 2.1 min (84 atoms, 9 k-points, bands at 20 k-points) to 7.8 min (168 atoms, 6 k-points, bands at 17 k-points) on 16 vCPUs (AMD EPYC), summing to 19 min.", "r²SCAN+U single point with band energies (28 atoms, 3×3×3 k-mesh, bands at 1 k-point, spin-polarised): 23 s on 4 vCPUs (AMD EPYC).", "HSE06 single point with band energies (28 atoms, 3×3×3 k-mesh, bands at 2 k-points, spin-polarised): 67 s on 16 vCPUs (AMD EPYC).", "HSE06 single point, 4 runs (spin-polarised, cell with vacuum): from 1.8 min (56 atoms, 4 k-points) to 5.1 min (84 atoms, 4 k-points) on 16 vCPUs (AMD EPYC), summing to 16 min.", "Together these used 34 vCPU-hours.", "These runs were for 4 cuts of its faces together."]}}